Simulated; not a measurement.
{"series": "A free film of monoclinic (P2₁/c) HfO2 with (111) faces, 5 layers of cations thick, at its crystal's own lattice, with n × (O added as a peroxide) on each face of the cell", "what_changes": "the number n", "about": "These values are gathered from the members' own records, and the series may have further members that aren't given here. A pair of members is compared in the methods that have both. The methods disagree on it if two put it in opposite orders, each by more than any stated margin, and it's otherwise too close to tell if one is within that margin. Signs are counted likewise. A percentage is null where the mean size is within the margin. Agreement between methods doesn't show that they're right.", "quantities": [{"quantity": "the mean surface energy of its two faces, against free O2 at 0 K, in J/m²", "methods_and_checks": ["Single points, in VASP unless another code is named, on r²SCAN+rVV10 structures that the learned potential PET-MAD searched, at 0 K with static nuclei. One-shot HSE06 is HSE06's energy and levels on r²SCAN+rVV10's orbitals, without self-consistency. It hasn't been checked against measurements. A search with twice the effort, from another seed, found a lower form, by over 0.02 J/m², in 3 of 34 films with an ending or moved ions that keep their phase. The largest gain was 0.09 J/m², or 8% of their mean surface energy. The records give the forms so found, but a film with no such start may have missed as much."], "members": [{"member": "n = 1", "r²SCAN+rVV10": 1.806, "r²SCAN": 1.601, "PBEsol": 1.47, "LDA": 1.608, "one-shot HSE06": 1.519}, {"member": "n = 4", "r²SCAN+rVV10": 2.238, "r²SCAN": 2.148, "PBEsol": 1.845, "LDA": 1.632, "one-shot HSE06": 2.227}], "agreement": {"margin": 0.02, "all methods": {"on_each_member's_sign": {"agree": 2, "disagree": 0}, "on_each_pair's_order": {"agree": 1, "disagree": 0}}, "r²SCAN against r²SCAN+rVV10": {"on_each_member's_sign": {"agree": 2, "disagree": 0}, "on_each_pair's_order": {"agree": 1, "disagree": 0}, "mean_difference": -0.147, "mean_absolute_difference_as_percent_of_the_mean_size": 7.3, "mean_absolute_difference_in_changes_between_members_as_percent_of_their_mean_size": 26.6}, "PBEsol against r²SCAN+rVV10": {"on_each_member's_sign": {"agree": 2, "disagree": 0}, "on_each_pair's_order": {"agree": 1, "disagree": 0}, "mean_difference": -0.365, "mean_absolute_difference_as_percent_of_the_mean_size": 18.0, "mean_absolute_difference_in_changes_between_members_as_percent_of_their_mean_size": 13.2}, "LDA against r²SCAN+rVV10": {"on_each_member's_sign": {"agree": 2, "disagree": 0}, "on_each_pair's_order": {"agree": 1, "disagree": 0}, "mean_difference": -0.402, "mean_absolute_difference_as_percent_of_the_mean_size": 19.9, "mean_absolute_difference_in_changes_between_members_as_percent_of_their_mean_size": 94.4}, "one-shot HSE06 against r²SCAN+rVV10": {"on_each_member's_sign": {"agree": 2, "disagree": 0}, "on_each_pair's_order": {"agree": 1, "disagree": 0}, "mean_difference": -0.149, "mean_absolute_difference_as_percent_of_the_mean_size": 7.4, "mean_absolute_difference_in_changes_between_members_as_percent_of_their_mean_size": 63.9}}}, {"quantity": "the film's energy over the compound's usual crystal, against free O2 at 0 K, in meV per cation", "methods_and_checks": ["Single points, in VASP unless another code is named, on r²SCAN+rVV10 structures that the learned potential PET-MAD searched, at 0 K with static nuclei. One-shot HSE06 is HSE06's energy and levels on r²SCAN+rVV10's orbitals, without self-consistency. It hasn't been checked against measurements. A search with twice the effort, from another seed, found a lower form, by over 0.02 J/m², in 3 of 34 films with an ending or moved ions that keep their phase. The largest gain was 0.09 J/m², or 8% of their mean surface energy. The records give the forms so found, but a film with no such start may have missed as much."], "members": [{"member": "n = 1", "r²SCAN+rVV10": 547.7, "r²SCAN": 485.5, "PBEsol": 446.0, "LDA": 487.6, "one-shot HSE06": 460.7}, {"member": "n = 4", "r²SCAN+rVV10": 678.8, "r²SCAN": 651.6, "PBEsol": 559.6, "LDA": 495.0, "one-shot HSE06": 675.3}], "agreement": {"margin": 3.0, "all methods": {"on_each_member's_sign": {"agree": 2, "disagree": 0}, "on_each_pair's_order": {"agree": 1, "disagree": 0}}, "r²SCAN against r²SCAN+rVV10": {"on_each_member's_sign": {"agree": 2, "disagree": 0}, "on_each_pair's_order": {"agree": 1, "disagree": 0}, "mean_difference": -44.7, "mean_absolute_difference_as_percent_of_the_mean_size": 7.3, "mean_absolute_difference_in_changes_between_members_as_percent_of_their_mean_size": 26.7}, "PBEsol against r²SCAN+rVV10": {"on_each_member's_sign": {"agree": 2, "disagree": 0}, "on_each_pair's_order": {"agree": 1, "disagree": 0}, "mean_difference": -110.0, "mean_absolute_difference_as_percent_of_the_mean_size": 18.0, "mean_absolute_difference_in_changes_between_members_as_percent_of_their_mean_size": 13.3}, "LDA against r²SCAN+rVV10": {"on_each_member's_sign": {"agree": 2, "disagree": 0}, "on_each_pair's_order": {"agree": 1, "disagree": 0}, "mean_difference": -122.0, "mean_absolute_difference_as_percent_of_the_mean_size": 19.9, "mean_absolute_difference_in_changes_between_members_as_percent_of_their_mean_size": 94.4}, "one-shot HSE06 against r²SCAN+rVV10": {"on_each_member's_sign": {"agree": 2, "disagree": 0}, "on_each_pair's_order": {"agree": 1, "disagree": 0}, "mean_difference": -45.3, "mean_absolute_difference_as_percent_of_the_mean_size": 7.4, "mean_absolute_difference_in_changes_between_members_as_percent_of_their_mean_size": 63.7}}}, {"quantity": "the film's gap, in eV", "methods_and_checks": ["Single points, in VASP unless another code is named, on r²SCAN+rVV10 structures that the learned potential PET-MAD searched, at 0 K with static nuclei. One-shot HSE06 is HSE06's energy and levels on r²SCAN+rVV10's orbitals, without self-consistency. The crystals' ionisation energies in HSE06, one-shot or self-consistent, against 9 from photoemission on oxides and GaN: 7% off on average (our mark is 10%), and 3 are too large in size; the changes between them are 71% off (mark 50%), and 24 of 27 go the right way. This missed our marks. A search with twice the effort, from another seed, found a lower form, by over 0.02 J/m², in 3 of 34 films with an ending or moved ions that keep their phase. The largest gain was 0.09 J/m², or 8% of their mean surface energy. The records give the forms so found, but a film with no such start may have missed as much. One-shot gaps are wider than self-consistent ones by 10% in TiO2, 32% in CeO2, and within 5% of them in our other compounds that had both."], "members": [{"member": "n = 1", "r²SCAN+rVV10": 3.82, "one-shot HSE06": 5.19}, {"member": "n = 4", "r²SCAN+rVV10": 3.91, "one-shot HSE06": 5.47}], "agreement": {"margin": 0.05, "one-shot HSE06 against r²SCAN+rVV10": {"on_each_member's_sign": {"agree": 2, "disagree": 0}, "on_each_pair's_order": {"agree": 1, "disagree": 0}, "mean_difference": 1.47, "mean_absolute_difference_as_percent_of_the_mean_size": 37.9, "mean_absolute_difference_in_changes_between_members_as_percent_of_their_mean_size": 211.1}}}, {"quantity": "the crystal's ionisation energy through the film's faces, as their mean, in eV", "methods_and_checks": ["Single points, in VASP unless another code is named, on r²SCAN+rVV10 structures that the learned potential PET-MAD searched, at 0 K with static nuclei. One-shot HSE06 is HSE06's energy and levels on r²SCAN+rVV10's orbitals, without self-consistency. The crystals' ionisation energies in HSE06, one-shot or self-consistent, against 9 from photoemission on oxides and GaN: 7% off on average (our mark is 10%), and 3 are too large in size; the changes between them are 71% off (mark 50%), and 24 of 27 go the right way. This missed our marks. A search with twice the effort, from another seed, found a lower form, by over 0.02 J/m², in 3 of 34 films with an ending or moved ions that keep their phase. The largest gain was 0.09 J/m², or 8% of their mean surface energy. The records give the forms so found, but a film with no such start may have missed as much. One-shot gaps are wider than self-consistent ones by 10% in TiO2, 32% in CeO2, and within 5% of them in our other compounds that had both."], "members": [{"member": "n = 1", "r²SCAN+rVV10": 7.59, "one-shot HSE06": 8.32}, {"member": "n = 4", "r²SCAN+rVV10": 7.85, "one-shot HSE06": 8.59}], "agreement": {"margin": 0.05, "one-shot HSE06 against r²SCAN+rVV10": {"on_each_member's_sign": {"agree": 2, "disagree": 0}, "on_each_pair's_order": {"agree": 1, "disagree": 0}, "mean_difference": 0.735, "mean_absolute_difference_as_percent_of_the_mean_size": 9.5, "mean_absolute_difference_in_changes_between_members_as_percent_of_their_mean_size": 3.8}}}, {"quantity": "the energy of the change from the bare film, against free O2 at 0 K, in eV for each (O added as a peroxide)", "methods_and_checks": ["Single points, in VASP unless another code is named, on r²SCAN+rVV10 structures that the learned potential PET-MAD searched, at 0 K with static nuclei. One-shot HSE06 is HSE06's energy and levels on r²SCAN+rVV10's orbitals, without self-consistency. It hasn't been checked against measurements. A search with twice the effort, from another seed, found a lower form, by over 0.02 J/m², in 3 of 34 films with an ending or moved ions that keep their phase. The largest gain was 0.09 J/m², or 8% of their mean surface energy. The records give the forms so found, but a film with no such start may have missed as much."], "members": [{"member": "n = 1", "r²SCAN+rVV10": 0.23, "r²SCAN": 0.345, "PBEsol": 0.21, "LDA": -0.11, "one-shot HSE06": 0.51}, {"member": "n = 4", "r²SCAN+rVV10": 0.385, "r²SCAN": 0.501, "PBEsol": 0.336, "LDA": -0.009, "one-shot HSE06": 0.664}], "agreement": {"margin": 0.03, "all methods": {"on_each_member's_sign": {"agree": 0, "disagree": 1, "too_close_to_tell": 1}, "on_each_pair's_order": {"agree": 1, "disagree": 0}}, "r²SCAN against r²SCAN+rVV10": {"on_each_member's_sign": {"agree": 2, "disagree": 0}, "on_each_pair's_order": {"agree": 1, "disagree": 0}, "mean_difference": 0.115, "mean_absolute_difference_as_percent_of_the_mean_size": 37.6, "mean_absolute_difference_in_changes_between_members_as_percent_of_their_mean_size": 0.6}, "PBEsol against r²SCAN+rVV10": {"on_each_member's_sign": {"agree": 2, "disagree": 0}, "on_each_pair's_order": {"agree": 1, "disagree": 0}, "mean_difference": -0.0345, "mean_absolute_difference_as_percent_of_the_mean_size": 11.2, "mean_absolute_difference_in_changes_between_members_as_percent_of_their_mean_size": 18.7}, "LDA against r²SCAN+rVV10": {"on_each_member's_sign": {"agree": 0, "disagree": 1, "too_close_to_tell": 1}, "on_each_pair's_order": {"agree": 1, "disagree": 0}, "mean_difference": -0.367, "mean_absolute_difference_as_percent_of_the_mean_size": 119.3, "mean_absolute_difference_in_changes_between_members_as_percent_of_their_mean_size": 34.8}, "one-shot HSE06 against r²SCAN+rVV10": {"on_each_member's_sign": {"agree": 2, "disagree": 0}, "on_each_pair's_order": {"agree": 1, "disagree": 0}, "mean_difference": 0.28, "mean_absolute_difference_as_percent_of_the_mean_size": 90.9, "mean_absolute_difference_in_changes_between_members_as_percent_of_their_mean_size": 0.6}}}, {"quantity": "the mean surface stress, in N/m", "methods_and_checks": ["Single points, in VASP unless another code is named, on r²SCAN+rVV10 structures that the learned potential PET-MAD searched, at 0 K with static nuclei. One-shot HSE06 is HSE06's energy and levels on r²SCAN+rVV10's orbitals, without self-consistency. It hasn't been checked against measurements. A search with twice the effort, from another seed, found a lower form, by over 0.02 J/m², in 3 of 34 films with an ending or moved ions that keep their phase. The largest gain was 0.09 J/m², or 8% of their mean surface energy. The records give the forms so found, but a film with no such start may have missed as much."], "members": [{"member": "n = 1", "r²SCAN+rVV10": 3.26}, {"member": "n = 4", "r²SCAN+rVV10": -0.43}]}]}